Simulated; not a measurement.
{"formula": "ErPS", "space_group": "Pnma", "property": "surface energy and band edges", "of": {"face": "(1 0 0)", "termination": "P, with ErS at 1.04 Å beneath it as cut"}, "method": {"name": "r²SCAN on a slab, with HSE06 for the band edges that are marked so", "program": "our DFT code", "known_error": "In our tests on ten faces, ionisation energies were on average 0.4 eV off in HSE06 and 0.8 in r²SCAN, and up to 1.1 and 1.7 too low (MgO), and seven faces' affinities 0.3 and 0.4 eV off on average, and up to 0.9 and 1.2; the surface energy is untested."}, "notes": ["The band edges given are the crystal's own.", "The surface stress is rough: in our test on one face of a metal, it went from 0.8 to 1.9 N/m with the mesh and the thickness.", "The cut breaks 9.2 Er–P (3.06 to 3.08 Å) and 9.2 Er–S (2.71 to 2.79 Å) bonds per nm², for the two new faces together.", "The band edges leave out the 4f levels of Er, which may really lie in the gap and set the ionisation energy or the affinity.", "The slab is bare and stoichiometric. A learned potential (PET-OMat) chose its cut and starting positions, from which r²SCAN relaxed it, with its middle held. A reconstruction may have been missed.", "The remaining notes are on the crystal's structure and ground state.", "Er is calculated as trivalent, with its 4f electrons held in the core, so their moment and levels are left out. Its PAW file is pslibrary's, regenerated with an added f projector that was set by agreement with VASP."], "caution": "Some of these results are doubtful; see the notes after them.", "structure": {"cell": {"a": 5.305, "b": 5.275, "c": 16.562}, "sites": [["Er", "4c", 0.0124, 0.25, 0.1464], ["Er", "4c", 0.4853, 0.25, 0.8618], ["P", "8d", 0.208, 0.5364, 0.9974], ["S", "4c", 0.009, 0.25, 0.3156], ["S", "4c", 0.4867, 0.25, 0.6889]], "relaxed_in": "r²SCAN", "starting_structure": "a calculated one from the Materials Project", "slab": {"atoms": 72, "thickness_A": 15.9, "surface_cell": {"a": 5.27, "b": 16.56, "gamma": 90.0}}}, "values": {"surface_energy_J_per_m2": 0.85, "ionisation_energy_eV": 4.46, "electron_affinity_eV": 4.13, "ionisation_energy_hse06_eV": 4.64, "electron_affinity_hse06_eV": 3.96, "work_function_eV": 3.81, "gap_at_face_eV": 0.0, "tensile_surface_stress_averaged_over_directions_N_per_m": 1.0, "outer_atoms_move_out_from_slab_middle_A": {"P": -0.05}}, "ground_state": {"method": "r²SCAN", "program": "our DFT code", "energy_above_hull_meV_per_atom": 0, "magnetic_order_without_4f_moments": "none"}, "notes_on_the_results": {"notes": ["The face has states of its own at the Fermi level. Moments or a larger reconstruction could open a gap and lower the energy.", "In the slab's middle the Fermi level lies 0.3 eV above the crystal's gap. In a thick crystal, charge would pass between the face and the inside and bend the bands, so the ionisation energy and the affinity may be too high by about as much.", "HSE06 was run on a mesh that is coarse for a slab with no gap, so its band edges are less sure.", "The surface stress isn't converged with thickness: a thinner slab gives 0.6 N/m.", "The remaining notes are on the crystal's structure and ground state.", "Learned potentials relaxed some other structures of this formula and put them higher, and DFT didn't calculate them, so one may still be lower.", "In r²SCAN, a gap as narrow as this crystal's is often half the real one, or less."]}, "run_times": {"this_property": ["The learned potential PET-OMat, first guess at the structure, which DFT may not use (24 atoms): 8 s on 4 vCPUs (AMD EPYC).", "The learned potential PET-OMat, screening and relaxations of candidate slabs, 3 runs (at most 128 atoms): from 58 s (1 face) to 2.3 min (12 faces) on 16 vCPUs, summing to 4.6 min.", "Our DFT code, r²SCAN relaxation in a fixed cell, 7 runs (cell with vacuum): from 17 s (24 atoms, 25 k-points, 5 steps) to 2.3 min (72 atoms, 21 k-points, 6 steps) on 16 vCPUs (Intel Xeon), summing to 9.1 min.", "Our DFT code, r²SCAN single point, 2 runs (24 atoms, cell with vacuum): 42 s (16 k-points) and 54 s (36 k-points) on 4 vCPUs (Intel Xeon).", "Our DFT code, r²SCAN single point, 11 runs: from 15 s (24 atoms, 108 k-points) to 2.6 min (72 atoms, 44 k-points, cell with vacuum) on 16 vCPUs, summing to 10 min.", "Our DFT code, r²SCAN single point with band energies, 2 runs (cell with vacuum): 2.6 min (48 atoms, 36 k-points, bands at 28 k-points) and 3.2 min (96 atoms, 12 k-points, bands at 18 k-points) on 16 vCPUs (Intel Xeon).", "Our DFT code, r²SCAN single point with band energies, 2 runs (24 atoms, bands at 1 k-point): 27 s (36 k-points) and 34 s (50 k-points) on 4 vCPUs (Intel Xeon).", "Our DFT code, HSE06 single point with band energies (24 atoms, 36 k-points, bands at 4 k-points): 3.3 min on 32 vCPUs (AMD EPYC).", "Our DFT code, HSE06 single point, 2 runs (cell with vacuum): 6.0 min (24 atoms, 16 k-points) and 1.9 h (48 atoms, 8 k-points) on 16 vCPUs (Intel Xeon).", "Our DFT code, HSE06 single point (72 atoms, 4 k-points, cell with vacuum): 28 min on 32 vCPUs (Intel Xeon).", "Together these used 57 vCPU-hours.", "These runs were for 3 cuts of its faces together."]}}